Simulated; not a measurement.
{"pair": "N–Ga", "atomic_numbers": [7, 31], "series": ["Short-range repulsion between N and another atom", "Short-range repulsion between Ga and another atom"], "about": "The energy of two neutral atoms as they're pushed together, over that of the separate atoms in the same method. It sets how an ion scatters and slows in plasma etching, sputtering and implantation. Each value is that of the lowest electronic state found with the nuclei at rest. A real collision can be too fast to stay in that state, and can eject electrons, and in a solid the neighbours change the last few eV.", "method": "All-electron calculations in PySCF, spin-unrestricted, with scalar relativity (spin-free X2C), Gaussian nuclei, density fitting and no spin–orbit coupling. The basis is Dyall's uncontracted all-electron triple-zeta one, to which we added even-tempered diffuse functions, and d and f functions in its gaps. It has no counterpoise correction. Of the functionals, r²SCAN is the main one, and only ωB97M-V has a term for dispersion.", "search": "At each distance r²SCAN searched the spins and the numbers of filled σ, π, δ and φ orbitals, in the like double-zeta basis, with real orbitals and the symmetry C2v. It moved one electron at a time, tried the neighbouring distances' configurations and orbitals, and tried opposite spins on the two atoms. The other methods ranked up to twelve of its configurations within 2 eV of its lowest, in that basis. Its own lowest few and each of theirs were then run in the triple-zeta basis, where each method gives its lowest. They all start from r²SCAN's orbitals, so they can miss a state that it puts higher or lacks, as where Hartree–Fock would part the two spins further, or slide into another of the same symmetry. No solution's stability was tested, so one may be a saddle point, and too high. For each free atom, up to eight within 2 eV were run in every method. A d-block atom was also run from every high-spin filling of its s and d orbitals, and of their hybrids. Under about 100 eV, Hartree–Fock then made a like search of its own for the pair, and gives the lower of its two results. MP2 and CCSD(T) weren't run on that search's states.", "correlated_methods": "CCSD(T) is unrestricted MP2 in the triple-zeta basis, plus the difference between CCSD(T) and MP2 in the double-zeta one, without its highest empty orbitals. For the pair it's the lowest over the configurations that are lowest in r²SCAN, ωB97M-V or MP2. A run with an amplitude over 0.6 has broken down, and isn't counted, for the pair or for an atom. CCSD(T) also needs the same Hartree–Fock determinant in both bases. So under 100 eV it isn't given where a jump in the difference between their MP2 correlation energies suggests otherwise, as at about 0.2% of points. MP2 and CCSD(T) correlate the outer 36 of the 38 electrons, and are given only at distances where a gap still lies between those and the rest. In MP2 tests of four heavy pairs that freeze shallow shells, that raised the repulsion by up to 4% at 20 to 110 eV, and by up to 16% at a few eV.", "formulas": "ZBL, Kr–C and Molière aren't calculations of this pair. They're the general screened Coulomb formulas that simulators of sputtering and implantation use, with the last two on Firsov's screening length, as in SDTrimSP's manual (Mutzke et al., report IPP 2019-02).", "numerical_checks": "A sample of 89 pairs was searched again, about twice as widely. Atoms with open d shells are the hardest to search, and there is one such atom in 39 of those pairs, and two in 14. Of the sample's 1845 distances, the second search was over 0.05 eV lower at 5 (at worst by 0.08 eV, for Mg–La at 2.2 Å, or 4% of its energy of 2.11 eV), and the first at 4 (at worst by 0.12 eV, for Br–Zr at 2 Å, or 7.1% of its energy of -1.67 eV). At 24 test geometries of 12 pairs, a much finer grid, exact integrals on the same density, and dropping fewer nearly dependent functions each moved r²SCAN's repulsion by at most 0.004 eV, and at most 0.7%.", "lab_check": "This sort of pair hasn't been checked against measurements, which we have only for pairs of noble gases. Pairs of noble gases missed our check against 26 curves of 14 pairs, which were fitted to the scattering of fast beams between 1954 and 1974, and mostly come from one review (Leonas, Sov. Phys. Usp. 15, 266 (1973)). At the middles of those curves, from 0.4 to 78 eV, r²SCAN's closest approach is off by a mean 5.4% (the mark was 5%, the signed mean is +3.7% and the worst 13%), CCSD(T)'s by 5.4% and the ZBL formula's by 9.7%. In its changes between pairs, of a mean 0.61 Å, r²SCAN is off by 21% (the mark was a third), with the right sign in 219 of the 222 over 0.1 Å.", "free_atoms_in_r²SCAN": {"N": {"spin": 3, "highest_filled_level_eV": -8.89}, "Ga": {"spin": 1, "highest_filled_level_eV": -3.18}}, "energies_eV": [{"distance_Å": 0.125, "r²SCAN": 10348.4, "LDA": 10340.3, "PBE0": 10347.6, "ωB97M-V": 10349.9, "Hartree–Fock": 10352.1, "MP2": 10349.7, "CCSD(T)": 10349.0, "ZBL": 10372.4, "Kr–C": 10504.0, "Molière": 10054.3}, {"distance_Å": 0.15, "r²SCAN": 7454.6, "LDA": 7447.4, "PBE0": 7453.9, "ωB97M-V": 7455.8, "Hartree–Fock": 7457.0, "MP2": 7455.1, "CCSD(T)": 7454.4, "ZBL": 7538.8, "Kr–C": 7646.2, "Molière": 7330.2}, {"distance_Å": 0.2, "r²SCAN": 4225.3, "LDA": 4219.3, "PBE0": 4224.7, "ωB97M-V": 4226.1, "Hartree–Fock": 4225.9, "MP2": 4224.8, "CCSD(T)": 4224.0, "ZBL": 4375.0, "Kr–C": 4475.1, "Molière": 4314.4}, {"distance_Å": 0.25, "r²SCAN": 2638.0, "LDA": 2632.2, "PBE0": 2637.4, "ωB97M-V": 2638.8, "Hartree–Fock": 2638.5, "MP2": 2637.5, "CCSD(T)": 2636.8, "ZBL": 2755.1, "Kr–C": 2854.8, "Molière": 2787.1}, {"distance_Å": 0.3, "r²SCAN": 1776.7, "LDA": 1770.8, "PBE0": 1776.3, "ωB97M-V": 1777.7, "Hartree–Fock": 1778.5, "MP2": 1777.1, "CCSD(T)": 1776.5, "ZBL": 1832.4, "Kr–C": 1925.6, "Molière": 1918.7}, {"distance_Å": 0.35, "r²SCAN": 1241.5, "LDA": 1235.8, "PBE0": 1242.0, "ωB97M-V": 1243.3, "Hartree–Fock": 1248.4, "MP2": 1243.3, "CCSD(T)": 1243.7, "ZBL": 1268.6, "Kr–C": 1350.7, "Molière": 1382.5}, {"distance_Å": 0.4, "r²SCAN": 860.4, "LDA": 855.9, "PBE0": 860.4, "ωB97M-V": 861.4, "Hartree–Fock": 864.1, "MP2": 861.2, "CCSD(T)": 861.3, "ZBL": 906.3, "Kr–C": 975.7, "Molière": 1030.1}, {"distance_Å": 0.45, "r²SCAN": 602.8, "LDA": 599.2, "PBE0": 602.9, "ωB97M-V": 603.6, "Hartree–Fock": 605.7, "MP2": 603.1, "CCSD(T)": 603.3, "ZBL": 664.1, "Kr–C": 721.2, "Molière": 787.0}, {"distance_Å": 0.5, "r²SCAN": 430.6, "LDA": 427.4, "PBE0": 430.7, "ωB97M-V": 431.3, "Hartree–Fock": 433.4, "MP2": 430.7, "CCSD(T)": 431.0, "ZBL": 496.9, "Kr–C": 543.3, "Molière": 612.8}, {"distance_Å": 0.6, "r²SCAN": 233.1, "LDA": 230.4, "PBE0": 233.4, "ωB97M-V": 233.7, "Hartree–Fock": 236.4, "MP2": 233.1, "CCSD(T)": 233.7, "ZBL": 292.5, "Kr–C": 322.7, "Molière": 387.0}, {"distance_Å": 0.7, "r²SCAN": 134.8, "LDA": 132.2, "PBE0": 135.0, "ωB97M-V": 135.2, "Hartree–Fock": 138.4, "MP2": 134.7, "CCSD(T)": 135.3, "ZBL": 181.2, "Kr–C": 201.1, "Molière": 253.6}, {"distance_Å": 0.8, "r²SCAN": 80.94, "LDA": 78.62, "PBE0": 81.21, "ωB97M-V": 81.34, "Hartree–Fock": 84.87, "MP2": 80.92, "CCSD(T)": 81.55, "ZBL": 116.7, "Kr–C": 130.1, "Molière": 170.4}, {"distance_Å": 0.9, "r²SCAN": 48.98, "LDA": 46.83, "PBE0": 49.3, "ωB97M-V": 49.39, "Hartree–Fock": 53.28, "MP2": 49.01, "CCSD(T)": 49.63, "ZBL": 77.35, "Kr–C": 86.71, "Molière": 116.5}, {"distance_Å": 1.0, "r²SCAN": 29.04, "LDA": 27.02, "PBE0": 29.4, "ωB97M-V": 29.49, "Hartree–Fock": 33.71, "MP2": 29.01, "CCSD(T)": 29.65, "ZBL": 52.51, "Kr–C": 59.15, "Molière": 80.74}, {"distance_Å": 1.1, "r²SCAN": 16.45, "LDA": 14.53, "PBE0": 16.82, "ωB97M-V": 16.93, "Hartree–Fock": 21.05, "MP2": 16.26, "CCSD(T)": 16.92, "ZBL": 36.34, "Kr–C": 41.12, "Molière": 56.53}, {"distance_Å": 1.2, "r²SCAN": 8.611, "LDA": 6.795, "PBE0": 8.968, "ωB97M-V": 9.094, "Hartree–Fock": 12.75, "MP2": 8.274, "CCSD(T)": 8.915, "ZBL": 25.58, "Kr–C": 29.01, "Molière": 39.93}, {"distance_Å": 1.3, "r²SCAN": 3.889, "LDA": 2.163, "PBE0": 4.211, "ωB97M-V": 4.344, "Hartree–Fock": 7.61, "MP2": 3.488, "CCSD(T)": 4.025, "ZBL": 18.27, "Kr–C": 20.72, "Molière": 28.4}, {"distance_Å": 1.4, "r²SCAN": 1.184, "LDA": -0.459, "PBE0": 1.464, "ωB97M-V": 1.596, "Hartree–Fock": 4.559, "MP2": 1.882, "CCSD(T)": 1.445, "ZBL": 13.23, "Kr–C": 14.94, "Molière": 20.32}, {"distance_Å": 1.5, "r²SCAN": -0.502, "LDA": -1.8, "PBE0": -0.315, "ωB97M-V": -0.184, "Hartree–Fock": 2.339, "MP2": 0.074, "CCSD(T)": 0.009, "ZBL": 9.693, "Kr–C": 10.87, "Molière": 14.61}, {"distance_Å": 1.6, "r²SCAN": -1.569, "LDA": -2.559, "PBE0": -1.41, "ωB97M-V": -1.29, "Hartree–Fock": 1.041, "MP2": -0.963, "CCSD(T)": -1.117, "ZBL": 7.184, "Kr–C": 7.952, "Molière": 10.55}], "closest_approach": {"about": "The turning point of a head-on collision with that energy in the centre-of-mass frame, by interpolating each method's energies.", "values": [{"energy_eV": 1, "distance_Å": {"r²SCAN": 1.409, "LDA": 1.337, "PBE0": 1.422, "ωB97M-V": 1.429, "MP2": 1.445, "CCSD(T)": 1.426, "ZBL": 2.356, "Kr–C": 2.302, "Molière": 2.356}, "formulas'_errors_in_%_of_r²SCAN's_distance": {"ZBL": 67.2, "Kr–C": 63.4, "Molière": 67.2}, "of_the_methods_but_Hartree–Fock": {"spread_in_%_of_r²SCAN's_distance": 7.7, "against_ZBL": "all stop the atoms closer together"}}, {"energy_eV": 3, "distance_Å": {"r²SCAN": 1.327, "LDA": 1.277, "PBE0": 1.338, "ωB97M-V": 1.343, "Hartree–Fock": 1.465, "MP2": 1.324, "CCSD(T)": 1.333, "ZBL": 1.913, "Kr–C": 1.923, "Molière": 1.997}, "formulas'_errors_in_%_of_r²SCAN's_distance": {"ZBL": 44.1, "Kr–C": 44.9, "Molière": 50.5}, "of_the_methods_but_Hartree–Fock": {"spread_in_%_of_r²SCAN's_distance": 5.0, "against_ZBL": "all stop the atoms closer together"}}, {"energy_eV": 10, "distance_Å": {"r²SCAN": 1.178, "LDA": 1.152, "PBE0": 1.184, "ωB97M-V": 1.186, "Hartree–Fock": 1.247, "MP2": 1.174, "CCSD(T)": 1.183, "ZBL": 1.49, "Kr–C": 1.526, "Molière": 1.617}, "formulas'_errors_in_%_of_r²SCAN's_distance": {"ZBL": 26.4, "Kr–C": 29.6, "Molière": 37.2}, "of_the_methods_but_Hartree–Fock": {"spread_in_%_of_r²SCAN's_distance": 2.8, "against_ZBL": "all stop the atoms closer together"}}, {"energy_eV": 30, "distance_Å": {"r²SCAN": 0.994, "LDA": 0.982, "PBE0": 0.996, "ωB97M-V": 0.997, "Hartree–Fock": 1.025, "MP2": 0.994, "CCSD(T)": 0.998, "ZBL": 1.154, "Kr–C": 1.19, "Molière": 1.284}, "formulas'_errors_in_%_of_r²SCAN's_distance": {"ZBL": 16.1, "Kr–C": 19.7, "Molière": 29.2}, "of_the_methods_but_Hartree–Fock": {"spread_in_%_of_r²SCAN's_distance": 1.6, "against_ZBL": "all stop the atoms closer together"}}, {"energy_eV": 100, "distance_Å": {"r²SCAN": 0.758, "LDA": 0.753, "PBE0": 0.759, "ωB97M-V": 0.759, "Hartree–Fock": 0.766, "MP2": 0.758, "CCSD(T)": 0.759, "ZBL": 0.837, "Kr–C": 0.864, "Molière": 0.941}, "formulas'_errors_in_%_of_r²SCAN's_distance": {"ZBL": 10.4, "Kr–C": 14.0, "Molière": 24.2}, "of_the_methods_but_Hartree–Fock": {"spread_in_%_of_r²SCAN's_distance": 0.8, "against_ZBL": "all stop the atoms closer together"}}, {"energy_eV": 300, "distance_Å": {"r²SCAN": 0.557, "LDA": 0.556, "PBE0": 0.558, "ωB97M-V": 0.558, "Hartree–Fock": 0.559, "MP2": 0.557, "CCSD(T)": 0.558, "ZBL": 0.595, "Kr–C": 0.615, "Molière": 0.659}, "formulas'_errors_in_%_of_r²SCAN's_distance": {"ZBL": 6.7, "Kr–C": 10.3, "Molière": 18.3}, "of_the_methods_but_Hartree–Fock": {"spread_in_%_of_r²SCAN's_distance": 0.3, "against_ZBL": "all stop the atoms closer together"}}, {"energy_eV": 1000, "distance_Å": {"r²SCAN": 0.3794, "LDA": 0.3788, "PBE0": 0.3795, "ωB97M-V": 0.3796, "Hartree–Fock": 0.3801, "MP2": 0.3796, "CCSD(T)": 0.3796, "ZBL": 0.3849, "Kr–C": 0.3961, "Molière": 0.4053}, "formulas'_errors_in_%_of_r²SCAN's_distance": {"ZBL": 1.5, "Kr–C": 4.4, "Molière": 6.8}, "of_the_methods_but_Hartree–Fock": {"spread_in_%_of_r²SCAN's_distance": 0.2, "against_ZBL": "all stop the atoms closer together"}}, {"energy_eV": 3000, "distance_Å": {"r²SCAN": 0.2354, "LDA": 0.2352, "PBE0": 0.2354, "ωB97M-V": 0.2354, "Hartree–Fock": 0.2354, "MP2": 0.2354, "CCSD(T)": 0.2354, "ZBL": 0.2403, "Kr–C": 0.2441, "Molière": 0.241}, "formulas'_errors_in_%_of_r²SCAN's_distance": {"ZBL": 2.1, "Kr–C": 3.7, "Molière": 2.4}, "of_the_methods_but_Hartree–Fock": {"spread_in_%_of_r²SCAN's_distance": 0.1, "against_ZBL": "all stop the atoms closer together"}}]}, "momentum_transfer_cross_section": {"about": "The classical scattering integral of 1 − cos θ over the impact area, at that energy in the centre-of-mass frame, by our own quadrature. A calculated curve counts only where it's positive, so the pair's attraction is left out. The nuclear stopping is the energy that the moving atom loses to one at rest, integrated over the impact area, and so is that area times half its loss in a head-on collision. It's for the elements' mean masses, and leaves out electronic stopping.", "values": [{"energy_eV": 100, "area_Å²": {"r²SCAN": 2.19, "LDA": 2.16, "PBE0": 2.19, "ωB97M-V": 2.19, "MP2": 2.19, "CCSD(T)": 2.2, "ZBL": 2.71, "Kr–C": 2.89, "Molière": 3.42}, "formulas'_errors_in_%_of_r²SCAN's_area": {"ZBL": 23.7, "Kr–C": 32.1, "Molière": 56.3}, "nuclear_stopping": {"N on Ga": {"energy_in_the_laboratory_eV": 120, "eV_Å²": {"r²SCAN": 73.3, "ZBL": 90.6}}, "Ga on N": {"energy_in_the_laboratory_eV": 598, "eV_Å²": {"r²SCAN": 365.0, "ZBL": 451.0}}}}, {"energy_eV": 300, "area_Å²": {"r²SCAN": 1.23, "LDA": 1.22, "PBE0": 1.23, "ωB97M-V": 1.23, "MP2": 1.23, "CCSD(T)": 1.23, "ZBL": 1.43, "Kr–C": 1.53, "Molière": 1.79}, "formulas'_errors_in_%_of_r²SCAN's_area": {"ZBL": 16.4, "Kr–C": 24.4, "Molière": 46.2}, "nuclear_stopping": {"N on Ga": {"energy_in_the_laboratory_eV": 360, "eV_Å²": {"r²SCAN": 123.0, "ZBL": 143.0}}, "Ga on N": {"energy_in_the_laboratory_eV": 1793, "eV_Å²": {"r²SCAN": 612.0, "ZBL": 713.0}}}}, {"energy_eV": 1000, "area_Å²": {"r²SCAN": 0.59, "LDA": 0.588, "PBE0": 0.59, "ωB97M-V": 0.591, "MP2": 0.59, "CCSD(T)": 0.59, "ZBL": 0.632, "Kr–C": 0.673, "Molière": 0.74}, "formulas'_errors_in_%_of_r²SCAN's_area": {"ZBL": 7.1, "Kr–C": 14.1, "Molière": 25.3}, "nuclear_stopping": {"N on Ga": {"energy_in_the_laboratory_eV": 1201, "eV_Å²": {"r²SCAN": 197.0, "ZBL": 212.0}}, "Ga on N": {"energy_in_the_laboratory_eV": 5978, "eV_Å²": {"r²SCAN": 983.0, "ZBL": 1050.0}}}}, {"energy_eV": 3000, "area_Å²": {"r²SCAN": 0.258, "LDA": 0.257, "PBE0": 0.258, "ωB97M-V": 0.258, "MP2": 0.258, "CCSD(T)": 0.258, "ZBL": 0.266, "Kr–C": 0.278, "Molière": 0.281}, "formulas'_errors_in_%_of_r²SCAN's_area": {"ZBL": 2.9, "Kr–C": 7.8, "Molière": 9.1}, "nuclear_stopping": {"N on Ga": {"energy_in_the_laboratory_eV": 3603, "eV_Å²": {"r²SCAN": 259.0, "ZBL": 267.0}}, "Ga on N": {"energy_in_the_laboratory_eV": 17933, "eV_Å²": {"r²SCAN": 1290.0, "ZBL": 1330.0}}}}]}, "electronic_states": {"about": "In r²SCAN. The screening is the energy as a share of the bare nuclei's repulsion. The spin is the excess of electrons with one spin over those with the other, or 2S. Where S² is well over S(S + 1), the determinant mixes several spin states, and its spin needn't be the true ground state's. Other methods' spins are given where their lowest configuration's differs. A dipole is positive if the second atom's end is. The next configuration's energy is over the lowest's, and is given only where one that was run lies within 1 eV. It has to differ in its numbers of σ, π, δ or φ electrons, or of doubly filled orbitals.", "values": [{"distance_Å": 0.125, "screening": 0.414, "electrons": "18 σ, 16 π, 4 δ", "spin": 0, "S²": 0.0, "highest_filled_level_eV": -3.6, "dipole_D": -2.14, "starts_tried": 4}, {"distance_Å": 0.15, "screening": 0.358, "electrons": "18 σ, 16 π, 4 δ", "spin": 0, "S²": 0.0, "highest_filled_level_eV": -4.61, "dipole_D": -1.52, "starts_tried": 5}, {"distance_Å": 0.2, "screening": 0.27, "electrons": "18 σ, 16 π, 4 δ", "spin": 0, "S²": 0.0, "highest_filled_level_eV": -4.7, "dipole_D": -0.29, "starts_tried": 5}, {"distance_Å": 0.25, "screening": 0.211, "electrons": "18 σ, 16 π, 4 δ", "spin": 0, "S²": 0.0, "highest_filled_level_eV": -4.34, "dipole_D": 0.79, "starts_tried": 5}, {"distance_Å": 0.3, "screening": 0.171, "electrons": "18 σ, 16 π, 4 δ", "spin": 0, "S²": 0.0, "highest_filled_level_eV": -4.08, "dipole_D": 1.89, "starts_tried": 6}, {"distance_Å": 0.35, "screening": 0.139, "electrons": "18 σ, 16 π, 4 δ", "spin": 0, "S²": 0.0, "highest_filled_level_eV": -4.73, "dipole_D": 2.46, "starts_tried": 5}, {"distance_Å": 0.4, "screening": 0.11, "electrons": "18 σ, 16 π, 4 δ", "spin": 0, "S²": 0.0, "highest_filled_level_eV": -8.51, "dipole_D": -0.33, "starts_tried": 5}, {"distance_Å": 0.45, "screening": 0.0868, "electrons": "18 σ, 16 π, 4 δ", "spin": 0, "S²": 0.0, "highest_filled_level_eV": -8.38, "dipole_D": -0.8, "starts_tried": 5}, {"distance_Å": 0.5, "screening": 0.0689, "electrons": "18 σ, 16 π, 4 δ", "spin": 0, "S²": 0.0, "highest_filled_level_eV": -8.42, "dipole_D": -0.96, "starts_tried": 5}, {"distance_Å": 0.6, "screening": 0.0448, "electrons": "18 σ, 16 π, 4 δ", "spin": 0, "S²": 0.0, "highest_filled_level_eV": -8.22, "dipole_D": -0.96, "starts_tried": 5}, {"distance_Å": 0.7, "screening": 0.0302, "electrons": "18 σ, 16 π, 4 δ", "spin": 0, "S²": 0.0, "highest_filled_level_eV": -7.81, "dipole_D": -0.66, "starts_tried": 5}, {"distance_Å": 0.8, "screening": 0.0207, "electrons": "18 σ, 16 π, 4 δ", "spin": 0, "S²": 0.0, "highest_filled_level_eV": -7.69, "dipole_D": -0.12, "starts_tried": 5}, {"distance_Å": 0.9, "screening": 0.0141, "electrons": "18 σ, 16 π, 4 δ", "spin": 0, "S²": 0.0, "highest_filled_level_eV": -7.8, "dipole_D": 0.62, "starts_tried": 5}, {"distance_Å": 1.0, "screening": 0.00929, "electrons": "18 σ, 16 π, 4 δ", "spin": 0, "S²": 0.0, "highest_filled_level_eV": -8.01, "dipole_D": 1.41, "starts_tried": 5}, {"distance_Å": 1.1, "screening": 0.00579, "electrons": "18 σ, 16 π, 4 δ", "spin": 0, "S²": 0.0, "highest_filled_level_eV": -7.76, "dipole_D": 2.14, "starts_tried": 5}, {"distance_Å": 1.2, "screening": 0.00331, "electrons": "18 σ, 16 π, 4 δ", "spin": 0, "S²": 0.0, "highest_filled_level_eV": -7.34, "dipole_D": 2.75, "starts_tried": 7}, {"distance_Å": 1.3, "screening": 0.00162, "electrons": "18 σ, 16 π, 4 δ", "spin": 0, "S²": 0.0, "highest_filled_level_eV": -6.97, "dipole_D": 3.24, "next_configuration_eV": 0.99, "starts_tried": 8}, {"distance_Å": 1.4, "screening": 0.00053, "electrons": "18 σ, 16 π, 4 δ", "spin": 0, "S²": 0.07, "highest_filled_level_eV": -6.6, "dipole_D": 3.55, "spin_in_other_methods": {"Hartree–Fock": 2}, "next_configuration_eV": 0.29, "starts_tried": 10}, {"distance_Å": 1.5, "screening": -0.000241, "electrons": "19 σ, 15 π, 4 δ", "spin": 2, "S²": 2.01, "highest_filled_level_eV": -6.36, "dipole_D": 2.08, "spin_in_other_methods": {"LDA": 0}, "next_configuration_eV": 0.27, "starts_tried": 12}, {"distance_Å": 1.6, "screening": -0.000803, "electrons": "19 σ, 15 π, 4 δ", "spin": 2, "S²": 2.02, "highest_filled_level_eV": -6.13, "dipole_D": 2.25, "next_configuration_eV": 0.74, "starts_tried": 12}]}, "convergence_with_the_basis": [{"distance_Å": 0.25, "r²SCAN_eV": {"double_zeta": 2659.9, "triple_zeta": 2638.0, "quadruple_zeta": 2637.0}, "triple_over_quadruple_in_%": 0.0}, {"distance_Å": 0.6, "r²SCAN_eV": {"double_zeta": 236.6, "triple_zeta": 233.1, "quadruple_zeta": 232.9}, "triple_over_quadruple_in_%": 0.1}, {"distance_Å": 1.0, "r²SCAN_eV": {"double_zeta": 29.64, "triple_zeta": 29.04, "quadruple_zeta": 28.92}, "triple_over_quadruple_in_%": 0.4}, {"distance_Å": 1.3, "r²SCAN_eV": {"double_zeta": 4.027, "triple_zeta": 3.889, "quadruple_zeta": 3.862}, "triple_over_quadruple_in_%": 0.7}], "against_VASP": {"about": "How close VASP's PAW files can come. These are other runs than those above: r²SCAN without spin and with Fermi smearing of 0.3 eV, for the pair and its atoms, so that both codes treat spin and occupations alike. The values are free energies. VASP had its PBE-made files, a cubic box of 11 Å and the stated cutoff. Its error is against PySCF with all electrons, and includes those of its frozen cores, its overlapping spheres, its cutoff and its box, and that of PySCF's basis. The box's reached 3.5% in tests with Cs, at 3 eV. VASP's error is given as a percentage only where the all-electron repulsion is over 3 eV. A null is a run that didn't converge or finish, as VASP's may not where its spheres overlap far.", "values": [{"distance_Å": 0.7, "all_electrons_eV": 131.9, "VASP_eV": {"N and Ga at 400 eV": 105.3, "N and Ga_d at 400 eV": 179.0, "N_h_GW and Ga_sv_GW at 900 eV": 162.9}, "error_in_%": {"N and Ga at 400 eV": -20.2, "N and Ga_d at 400 eV": 35.7, "N_h_GW and Ga_sv_GW at 900 eV": 23.4}}, {"distance_Å": 0.8, "all_electrons_eV": 78.12, "VASP_eV": {"N and Ga at 400 eV": 69.23, "N and Ga_d at 400 eV": 102.6, "N_h_GW and Ga_sv_GW at 900 eV": 90.1}, "error_in_%": {"N and Ga at 400 eV": -11.4, "N and Ga_d at 400 eV": 31.4, "N_h_GW and Ga_sv_GW at 900 eV": 15.3}}, {"distance_Å": 0.9, "all_electrons_eV": 46.16, "VASP_eV": {"N and Ga at 400 eV": 43.99, "N and Ga_d at 400 eV": 57.57, "N_h_GW and Ga_sv_GW at 900 eV": 50.23}, "error_in_%": {"N and Ga at 400 eV": -4.7, "N and Ga_d at 400 eV": 24.7, "N_h_GW and Ga_sv_GW at 900 eV": 8.8}}, {"distance_Å": 1.0, "all_electrons_eV": 26.22, "VASP_eV": {"N and Ga at 400 eV": 26.72, "N and Ga_d at 400 eV": 31.03, "N_h_GW and Ga_sv_GW at 900 eV": 27.48}, "error_in_%": {"N and Ga at 400 eV": 1.9, "N and Ga_d at 400 eV": 18.3, "N_h_GW and Ga_sv_GW at 900 eV": 4.8}}, {"distance_Å": 1.1, "all_electrons_eV": 13.63, "VASP_eV": {"N and Ga at 400 eV": 15.07, "N and Ga_d at 400 eV": 15.46, "N_h_GW and Ga_sv_GW at 900 eV": 14.0}, "error_in_%": {"N and Ga at 400 eV": 10.5, "N and Ga_d at 400 eV": 13.4, "N_h_GW and Ga_sv_GW at 900 eV": 2.7}}, {"distance_Å": 1.2, "all_electrons_eV": 5.782, "VASP_eV": {"N and Ga at 400 eV": 7.284, "N and Ga_d at 400 eV": 6.426, "N_h_GW and Ga_sv_GW at 900 eV": 5.882}, "error_in_%": {"N and Ga at 400 eV": 26.0, "N and Ga_d at 400 eV": 11.1, "N_h_GW and Ga_sv_GW at 900 eV": 1.7}}, {"distance_Å": 1.3, "all_electrons_eV": 1.017, "VASP_eV": {"N and Ga at 400 eV": 2.216, "N and Ga_d at 400 eV": 1.25, "N_h_GW and Ga_sv_GW at 900 eV": 1.046}}, {"distance_Å": 1.4, "all_electrons_eV": -1.786, "VASP_eV": {"N and Ga at 400 eV": -0.957, "N and Ga_d at 400 eV": -1.686, "N_h_GW and Ga_sv_GW at 900 eV": -1.77}}, {"distance_Å": 1.5, "all_electrons_eV": -3.36, "VASP_eV": {"N and Ga at 400 eV": -2.834, "N and Ga_d at 400 eV": -3.299, "N_h_GW and Ga_sv_GW at 900 eV": -3.346}}, {"distance_Å": 1.6, "all_electrons_eV": -4.172, "VASP_eV": {"N and Ga at 400 eV": -3.858, "N and Ga_d at 400 eV": -4.124, "N_h_GW and Ga_sv_GW at 900 eV": -4.162}}, {"distance_Å": 1.8, "all_electrons_eV": -4.587, "VASP_eV": {"N and Ga at 400 eV": -4.495, "N and Ga_d at 400 eV": -4.558, "N_h_GW and Ga_sv_GW at 900 eV": -4.58}}]}, "run_times": ["a free atom's levels in PySCF, in r²SCAN and then Hartree–Fock, to choose its frozen core, 2 runs (1 atoms): 2 to 3 s each on 16 vCPUs (AMD EPYC).", "all-electron runs of a free atom in PySCF: a search of its configurations in r²SCAN, and then LDA, PBE0, ωB97M-V, Hartree–Fock, MP2 and CCSD(T), 2 runs (1 atoms): 9 to 72 s each on 16 vCPUs (AMD EPYC).", "all-electron runs of the pair at each distance in PySCF: a search of its configurations in r²SCAN, and then LDA, PBE0, ωB97M-V, Hartree–Fock, MP2 and CCSD(T) (2 atoms): 3,208 s on 16 vCPUs (AMD EPYC).", "a search of the pair's configurations, in all-electron Hartree–Fock in PySCF (2 atoms): 116 s on 16 vCPUs (AMD EPYC).", "all-electron r²SCAN single points without spin in PySCF, of the pair and its atoms (2 atoms): 58 s on 16 vCPUs (Intel Xeon)."]}